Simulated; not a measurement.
{"formula": "BeAlB", "space_group": "F-43m", "property": "Seebeck coefficient against doping and temperature", "of": {"carriers": "electrons"}, "method": {"name": "Boltzmann equation at a constant relaxation time, on HSE06's bands with spin–orbit coupling, as our own script fitted them to its levels and r²SCAN's", "program": "The DFT code and BoltzTraP2 26.3.1", "known_error": "In our tests on five undoped semimetals at 300 K, it had the wrong sign in two, and missed the measured coefficients by 8 to 79 μV/K, while it gave another, Fe₂VAl, a false gap of about 1 eV. In later tests with the DFT code on ScAs and WSi₂, whose bands overlap by over 1 eV, it had the right signs, and missed their small coefficients by up to 7 μV/K. In our tests on 16 doped crystals with gaps under 1 eV in r²SCAN, it missed 66 measured coefficients by 20 μV/K in the median, and nine in ten by under 70."}, "notes": ["BoltzTraP2 interpolated the bands from 264 k-points that symmetry leaves distinct, and misses further points near the edges by about 2 meV.", "Each mass is that of one parabolic band with as many electrons and the same conductivity or Seebeck coefficient. Those are of the electrons alone, and count the undoped crystal's own among them.", "While one sign of carrier conducts, the coefficient depends on how the relaxation time changes with energy, and not on its length. The second set of values has scattering in proportion to the density of states, which in doped crystals missed measurements by more, nearly always falling short, and sometimes had the wrong sign.", "The highest power factor is sought among the dopings of 10¹⁷ to 10²¹ per cm³ that give the coefficient the carriers' own sign, and leave the Fermi level within 0.5 eV of the gap.", "Doping only moves the Fermi level in the static crystal's bands, which is crude at 10²¹ per cm³. Phonon drag and polarons are left out, and whether the crystal can be so doped or so heated isn't calculated."], "caution": "Some of these results are doubtful; see the notes after them.", "values": {"net_doping_per_cm3": [1e+18, 1e+19, 1e+20, 1e+21], "seebeck_coefficient_microvolt_per_K": {"300 K": [-388, -240, -84, -22], "600 K": [-19, -184, -146, -46], "900 K": [5, -45, -170, -68]}, "seebeck_coefficient_with_scattering_by_density_of_states_microvolt_per_K": {"300 K": [-366, -195, -55, -7], "600 K": [-156, -211, -104, -15], "900 K": [-103, -127, -132, -26]}, "conductivity_over_relaxation_time_1e18_per_ohm_m_s": {"300 K": [0.12, 1.1, 10, 80], "600 K": [1.1, 1.5, 9.9, 79], "900 K": [4.1, 4.2, 10, 78]}, "undoped_seebeck_coefficient_microvolt_per_K": {"300 K": 2, "600 K": 8, "900 K": 10}, "undoped_seebeck_coefficient_with_scattering_by_density_of_states_microvolt_per_K": {"300 K": -246, "600 K": -140, "900 K": -100}, "undoped_conductivity_over_relaxation_time_1e18_per_ohm_m_s": {"300 K": 0.042, "600 K": 1.1, "900 K": 4.1}, "undoped_carriers_of_each_sign_per_cm3": {"300 K": 2.1e+17, "600 K": 5.8e+18, "900 K": 2.2e+19}, "fermi_level_above_the_conduction_band_bottom_eV": {"300 K": [-0.06, 0.0, 0.12, 0.49], "600 K": [-0.09, -0.05, 0.1, 0.49], "900 K": [-0.08, -0.06, 0.07, 0.48]}, "conductivity_mass_in_electron_masses": {"300 K": [0.26, 0.26, 0.28, 0.35], "600 K": [0.28, 0.28, 0.29, 0.36], "900 K": [0.29, 0.29, 0.3, 0.36]}, "seebeck_mass_in_electron_masses": {"300 K": [0.63, 0.63, 0.63, 0.75], "600 K": [0.63, 0.63, 0.64, 0.76], "900 K": [0.65, 0.65, 0.65, 0.78]}, "highest_power_factor_over_relaxation_time_1e10_W_per_m_K2_s": {"300 K": 7.9, "600 K": 21, "900 K": 38}, "doping_at_that_power_factor_per_cm3": {"300 K": 4e+19, "600 K": 1e+20, "900 K": 3e+20}, "seebeck_coefficient_at_that_power_factor_microvolt_per_K": {"300 K": -138, "600 K": -129, "900 K": -114}, "gap_of_these_bands_eV": 0.24}, "structure": {"cell": {"a": 4.95}, "sites": [["Be", "4a", 0, 0, 0], ["Al", "4b", 0.5, 0.5, 0.5], ["B", "4c", 0.25, 0.25, 0.25]], "relaxed_in": "r²SCAN", "starting_structure": "a calculated one from the Materials Project"}, "ground_state": {"method": "r²SCAN", "program": "dft", "energy_above_hull_meV_per_atom": 0, "magnetic_order": "none"}, "notes_on_the_results": {"notes": ["The bands are r²SCAN's, corrected by a fit to HSE06's own levels at 64 k-points. Near the edges the fit misses a point that is left out of it by about 1 meV, on average.", "The bands have a gap of 0.24 eV, against next to no gap or overlap in r²SCAN with spin–orbit coupling.", "Within 0.3 eV of their bottom, the conduction bands have minima at X (3 valleys). Valleys with a barrier of under 15 meV between them count as one.", "If the real crystal has a gap, even HSE06 may leave it too narrow or closed, since the structure was relaxed without one, which can move the bonds that set it.", "The undoped crystal's own electrons and holes change the coefficient by 10 μV/K or more up to 10¹⁸ per cm³ at 300 K, up to 10¹⁹ at 600 K and up to 10²⁰ at 900 K, and the second set's often at heavier doping and lower temperature too. Those values, of which some even have their sign reversed, hang on the gap, and on giving electrons and holes the same relaxation time.", "The undoped values hang on the gap, and the coefficient above all on the assumption that electrons and holes have the same relaxation time. At 300, 600 and 900 K the two sets disagree even in its sign, so the bands alone don't settle it.", "The remaining notes are on the crystal's structure and ground state.", "The ground state's bands, in r²SCAN, touch or overlap only slightly, and that functional can close a real gap."]}, "run_times": {"this_property": ["r²SCAN+SOC single point with band energies, 6 runs (3 atoms, 12×12×12 k-mesh): from 6 s (bands at 16 k-points) to 15 s (bands at 99 k-points) on 4 vCPUs (Intel Xeon), summing to 54 s.", "Gaussian-process model of a hybrid's correction to the bands, 3 runs: 1 to 2 s each on 4 vCPUs (AMD EPYC), summing to 4 s.", "HSE06+SOC single point with band energies, 2 runs (3 atoms, 6×6×6 k-mesh, light settings): 9 s (bands at 28 k-points) and 12 s (bands at 20 k-points) on 16 vCPUs (AMD EPYC).", "BoltzTraP2, band interpolation and Boltzmann transport (3 atoms, 8 bands, 264 irreducible k-points): 32 s on 4 vCPUs (AMD EPYC).", "BoltzTraP2, band interpolation and search for valleys (3 atoms, 8 bands, 264 irreducible k-points): 43 s on 4 vCPUs (AMD EPYC).", "Together these used 14 vCPU-minutes."]}}